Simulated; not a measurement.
{"formula": "Rh13Pt3", "space_group": "Amm2", "property": "electric field gradients and quadrupole couplings", "method": {"name": "r²SCAN", "program": "dft", "known_error": "These runs use's own PAW data, which differ from the ground state's."}, "notes": ["The gradients are for atoms at rest. Vzz is the tensor's principal value of largest size. A site's number counts its element's sites in the structure's order.", "Spin–orbit coupling is left out, which can move the gradients at and beside Pt. In our tests it moved some heavy elements' by next to nothing, and Bi's in Bi₂Se₃ by over half."], "caution": "Some of these results are doubtful; see the notes after them.", "values": {"sites": {"Rh1": {"Vzz_1e21_V_per_m2": null}, "Rh2": {"Vzz_1e21_V_per_m2": null}, "Rh3": {"Vzz_1e21_V_per_m2": -0.26, "asymmetry": 0.08}, "Rh4": {"Vzz_1e21_V_per_m2": -0.58, "asymmetry": 0.27}, "Rh5": {"Vzz_1e21_V_per_m2": 0.47, "asymmetry": 0.45}, "Rh6": {"Vzz_1e21_V_per_m2": -1.1, "asymmetry": 0.16}, "Rh7": {"Vzz_1e21_V_per_m2": -0.87, "asymmetry": 0.94}, "Pt1": {"Vzz_1e21_V_per_m2": -0.47, "asymmetry": 0.29, "Vzz_axis": "along c"}, "Pt2": {"Vzz_1e21_V_per_m2": 1.31, "asymmetry": 0.47, "Vzz_axis": "at 68° to its shortest bond (to Rh)"}}}, "structure": {"cell": {"a": 7.652, "b": 7.653, "c": 7.654}, "sites": [["Rh", "2a", 0, 0, 0], ["Rh", "2a", 0, 0, 0.4938], ["Rh", "2b", 0.5, 0, 0.4947], ["Rh", "4c", 0.2477, 0, 0.249], ["Rh", "4d", 0, 0.2473, 0.2471], ["Rh", "4e", 0.5, 0.2478, 0.2477], ["Rh", "8f", 0.2481, 0.2489, 0.4972], ["Pt", "2b", 0.5, 0, 1], ["Pt", "4c", 0.2479, 0, 0.7459]], "relaxed_in": "r²SCAN", "starting_structure": "a calculated one from the Alexandria database"}, "ground_state": {"method": "r²SCAN", "program": "dft", "energy_above_hull_meV_per_atom": 3, "magnetic_order": "none"}, "notes_on_the_results": {"notes": ["In 10²¹ V/m², Vzz comes out as −0.02 (asymmetry 0.42) at Rh1 and −0.22 (asymmetry 0.05) at Rh2. That isn't given as a value, since it changes much with the k-points.", "At Pt1, a coarser mesh of k-points changes the gradient by 22%.", "At Pt2, a coarser mesh of k-points changes the gradient by 15%.", "By Löwdin's projections in the DFT code, Pt1's d orbitals hold 8.84 electrons, and dxy + dx²−y² − (dxz + dyz)/2 − dz² is 0.00, with z along the axis of Vzz; Pt2's d orbitals hold 8.83 electrons, and dxy + dx²−y² − (dxz + dyz)/2 − dz² is 0.00, with z along the axis of Vzz. These counts move charge from anions to cations, so they compare only between sites with like neighbours, and to about 0.03 electron. A positive imbalance makes Vzz more positive, but uneven p orbitals, which aren't counted, often outweigh it.", "The gradient at Pt1 and Pt2 is what is left of large parts that cancel.", "At Rh3, Rh4, Rh5, Rh6 and Rh7, a coarser mesh of k-points may change the gradient by up to a quarter, or by 0.04 × 10²¹ V/m² where it is small.", "We haven't compared a gradient at Pt1 and Pt2 with measurement, so the known error doesn't cover it.", "Where the asymmetry is near 1, Vzz's sign and axis say little."]}, "run_times": {"this_property": ["r²SCAN single point with electric field gradients (16 atoms, 864 k-points): 3.9 min on 4 vCPUs (Intel Xeon).", "r²SCAN single point with electric field gradients on a coarser k-mesh as a check (16 atoms, 392 k-points): 2.9 min on 4 vCPUs (Intel Xeon).", "r²SCAN single point (16 atoms, 392 k-points): 28 s on 16 vCPUs (AMD EPYC).", "Together these used 34 vCPU-minutes."]}}